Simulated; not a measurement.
{"formula": "LaAu6In2", "space_group": "Immm", "property": "orbital make-up of the electronic states", "method": {"name": "r²SCAN, with Löwdin's projections of the states", "program": "our DFT code", "known_error": "In our tests on 61 crystals, our DFT code and VASP agreed within 0.05 eV on a centre and 1 point on a share nine times in ten, but another choice of orbitals often changes a share by 10 to 60% of itself, and typically moves a centre by 0.1 eV, or by 0.3 for an early metal's d and 0.7 for a metal's p."}, "notes": ["Our DFT code projects the states on free atoms' orbitals, made orthogonal by Löwdin's method, and our own script averages over energy, so counts and shares are approximate.", "A shell's centre is the mean energy of the middle 80% of its filled states, over all its element's atoms, and its marks are the means around their 10% and 90% points. Its count includes its share of the bonds, so a formally empty shell has one too.", "Energies are from the Fermi level, and states are counted down to −12 eV, or −17 for La 5d, In 5s and In 5p. A shell may have gaps between its marks, so its centre is a mean and needn't be a level. Weight in a distant band can pull a mark far out, and the centre too.", "Densities of states are of both spins, and are converged to about 5%, except beside narrow peaks and in dips. Those at the Fermi level are averaged over about 0.1 eV, so beside a steep edge they take in its tail.", "The rest of the states lies in shells that aren't named, such as most elements' outer s, or in no orbital, as between the atoms. Most metals' empty p shells aren't projected on, so their neighbours' counts and shares take in part of that weight.", "The d shell of La is wide enough to take in part of the neighbours' states, so its weight in the filled states and at the Fermi level can be too high.", "The f shell of La is empty in the free atom, so its count is mixed in from other states, and its weight in the filled states and at the Fermi level depends much on the projection.", "These states are calculated without spin–orbit coupling, which would split Au 5d and In 5p."], "values": {"filled_shells": {"La 5d": {"electrons_per_atom": 2.0, "centre_eV": -3.11, "lower_mark_eV": -6.1, "upper_mark_eV": -0.4}, "La 4f": {"electrons_per_atom": 0.2, "centre_eV": -2.6, "lower_mark_eV": -5.6, "upper_mark_eV": -0.3}, "Au 5d": {"electrons_per_atom": 9.7, "centre_eV": -4.58, "lower_mark_eV": -6.1, "upper_mark_eV": -2.9}, "In 5s": {"electrons_per_atom": 1.4, "centre_eV": -5.41, "lower_mark_eV": -8.5, "upper_mark_eV": -1.0}, "In 5p": {"electrons_per_atom": 2.2, "centre_eV": -3.7, "lower_mark_eV": -7.1, "upper_mark_eV": -0.5}}, "states_at_the_fermi_level_per_eV_per_atom": 0.33, "mean_states_per_eV_per_atom_in_ranges_from_the_fermi_level": {"−1.5 to 0 eV": 0.33, "−0.3 to 0 eV": 0.32, "0 to 0.3 eV": 0.42, "0 to 1.5 eV": 0.47}, "shares_at_the_fermi_level_percent": {"In 5p": 30, "La 5d": 20, "Au 5d": 12, "In 5s": 5, "La 4f": 3, "the rest": 31}, "states_at_the_fermi_level_per_eV_per_atom_of_its_element": {"La 5d": 0.59, "La 4f": 0.077, "Au 5d": 0.06, "In 5s": 0.074, "In 5p": 0.44}}, "structure": {"cell": {"a": 3.755, "b": 7.833, "c": 13.531}, "sites": [["La", "2a", 0, 0, 0], ["Au", "4h", 0, 0.175, 0.5], ["Au", "8l", 0, 0.3227, 0.3195], ["In", "4j", 0.5, 0, 0.3597]], "relaxed_in": "r²SCAN", "starting_structure": "a calculated one from the Alexandria database"}, "ground_state": {"method": "r²SCAN", "program": "our DFT code", "energy_above_hull_meV_per_atom": 109, "magnetic_order": "none"}, "notes_on_the_results": {"notes": ["Within 1.5 eV of the Fermi level the density of states, per eV and atom and averaged over about 0.1 eV, is highest (0.83) at the upper end of that range. Within 1.5 eV of the Fermi level it is lowest (0.29) at −1.10 eV."]}, "run_times": {"this_property": ["Our DFT code, r²SCAN single point with density of states (9 atoms, 10×10×10 k-mesh, 18×18×18 k-mesh for the density of states): 1.9 min on 16 vCPUs (Intel Xeon)."]}}